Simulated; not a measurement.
{"formula": "AgFeF4", "space_group": "Pmna", "property": "band gap", "method": {"name": "HSE06, without phonons or spin–orbit coupling", "program": "dft", "known_error": "In our tests on 44 magnetic insulators of 3d metals, HSE06 missed the measured gap, mostly an edge of absorption, by 0.7 eV on average, and was usually too wide."}, "notes": ["Excitations within a partly filled d shell can absorb light far below this gap.", "Coordinates of k are in the reciprocal axes of the conventional cell.", "The remaining notes are on the crystal's structure and ground state.", "r²SCAN+U can choose the wrong magnetic order, or give one to a crystal that really has none."], "values": {"band_gap_eV": 3.2, "gap_type": "indirect", "valence_top_at": "zone-boundary point k = (0.5, 0, 0)", "conduction_bottom_at": "zone-boundary point k = (0, 0.5, 0.5)", "least_direct_gap_eV": 3.27, "least_direct_gap_at": "zone-boundary point k = (0.5, 0, 0)", "sizes_of_the_largest_moments_within_atomic_spheres_μB": {"Fe": 4.06, "F": 0.11}}, "structure": {"cell": {"a": 5.394, "b": 5.821, "c": 5.167}, "sites": [["Ag", "2a", 0, 0, 0], ["Fe", "2c", 0.5, 0.5, 0], ["F", "4g", 0.25, 0.3941, 0.25], ["F", "4h", 0, 0.2029, 0.6435]], "relaxed_in": "r²SCAN+U (U = 2.5 eV on Fe)", "starting_structure": "a calculated one from the Open Quantum Materials Database"}, "ground_state": {"method": "r²SCAN+U", "program": "dft", "energy_above_hull_meV_per_atom": 28, "band_gap_eV": 1.88, "magnetic_order": "antiferromagnetic"}, "run_times": {"this_property": ["HSE06 single point with band energies (12 atoms, 54 k-points, bands at 6 k-points, spin-polarised): 26 s on 16 vCPUs (AMD EPYC)."]}}